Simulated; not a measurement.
{"material": "amorphous SiO₂/largely crystalline HfO₂ with an oxide layer of 75% In and 25% Ho", "family": "dipole layers between amorphous silica and largely crystalline hafnia", "design": {"dopant": "Ho", "codopant": "In", "share": 75}, "added_cations_1e14_per_cm2": {"Ho": 1.81, "In": 5.44}, "method": "Learned potentials made this structure. NEP89 quenched the two films, and PET-MAD relaxed them, and then, with every mass set to 25 u, melted the middle of the stack at 5000 K, held it at 3200 K for 4.5 ps, cooled it to 1400 K in 9 ps and then to 100 K, and relaxed it. r²SCAN in our DFT code at 500 eV (PAW, Γ point, dipole correction) then relaxed it for up to 12 steps, towards 0.12 eV/Å. Atoms tagged 0 stayed where the potentials put them, and those tagged 2 moved as one body. The undoped stacks' and crystalline oxides' values were calculated beforehand in our DFT code, with the same PAW files. A threshold shift is the vacuum step of a blank, which is the same stack with a layer of HfO₂, less this stack's. The learned potential is poor for open 4f shells, so it melted Y in place of Ho, and only the DFT relaxation tells the two apart. There Ho is trivalent, with its 4f electrons held in the core, so their levels are left out of the gap.", "check_against_measurements": "This method missed its check: for six elements, differences between mean shifts were 0.32 V off, where 0.25 was allowed and predicting no change gives 0.44. That supports a large change's direction, and not its size. The other quantities are unchecked. No measured shift was compared for Ho. No measured shift was compared for In.", "limits": "There is no silicon channel, gate metal or fixed charge, and the layer was put at the interface by hand. The potentials have no explicit long-range electrostatics. PET-MAD's energies favour large dipoles more than r²SCAN's do, so it probably exaggerates differences between layers. The slab's free faces can set its gap. The melt's height is fixed by an assumed volume for each oxide, which the added thickness mostly repeats.", "note": "This is one small glass. Its step scatters from glass to glass by 0.6 to 1.2 V, depending on the layer, so only the mean of many is a prediction. A state's shares are as our DFT code divides it among the atoms, and another division would give other shares.", "caution": "Some of these results are doubtful; see the notes after them.", "zero_of_the_shifts": "The blank only adds HfO₂ to HfO₂, which should shift nothing, yet its vacuum step lies 0.26 ± 0.05 V from that of the stack with no layer, for an unknown cause. So the zero of these shifts is unsure by about that much, and those from the blank were mostly more negative than the measured ones. This layer's mean shift is negative from the blank and positive from the stack with no layer, so the calculation doesn't show which way it moves a threshold.", "threshold_shift_of_all_cells_V": {"mean": -0.193, "standard_error": 0.067, "cells": 126, "mean_from_the_stack_with_no_layer": 0.059}, "r2SCAN": {"vacuum_step_hafnia_less_silica_eV": -0.515, "slab_gap_eV": 3.169, "highest_filled_state_shares": {"O": 0.96, "Si": 0.0, "Hf": 0.03, "Ho": 0.0, "In": 0.01}, "lowest_empty_state_shares": {"O": 0.53, "Si": 0.37, "Hf": 0.02, "Ho": 0.0, "In": 0.09}, "threshold_shift_V": -0.233, "largest_force_left_eV_per_angstrom": 0.056, "dopants": {"Ho": {"effective_coordination_number": 5.37, "oxygen_bond_angstrom": 2.262, "share_of_its_oxygens_on_Si": 0.2, "share_of_its_oxygens_on_Hf": 1.0}, "In": {"effective_coordination_number": 4.8, "oxygen_bond_angstrom": 2.109, "share_of_its_oxygens_on_Si": 0.44, "share_of_its_oxygens_on_Hf": 0.6}}, "Si_O_Si_bridges": 40, "oxygens_on_one_Si": 15, "O_O_bonds": 0}, "structure_from_the_learned_potentials": {"cell_angstrom": [10.5, 10.5, 29.0], "elements": "O Si Si O Si Si O O O O O O O O Si Si O Si O O Si O Si O O O O O O O O O Si Si Si Si O Si O O O O O O O O O Si Si Si O O Si O Si Si Si O O Si O Si O O O O O O O O Si O O O O Hf O Hf Hf O O Hf O O Hf O O O O O O O O O Hf O O O O Hf Hf O Hf Hf Hf O O Hf O Hf O O Hf Hf Hf O Hf O Hf Hf O Hf O O O O O O O O O O O O Hf O O Hf O O Hf Hf O O O O Ho In O O O In In In O O O In O Ho O O In O", "tags": "00111101010010011110101010000111100000111001111110000100010111100000100121211221211121122222111212121221122221222221121211111112212111122221121211111111111111111111", "positions_angstrom": [[3.792, 8.636, 7.845], [7.759, 6.128, 6.112], [9.284, 1.049, 9.421], [2.102, 7.006, 13.898], [0.076, 8.731, 9.153], [2.093, 9.8, 11.364], [2.529, 9.743, 5.916], [4.017, 4.919, 10.0], [0.84, 8.974, 7.72], [9.749, 7.344, 9.209], [9.82, 1.981, 8.248], [0.315, 0.647, 6.228], [1.122, 8.904, 10.381], [5.934, 2.507, 5.822], [5.158, 8.145, 8.587], [4.356, 2.267, 13.388], [6.881, 6.044, 13.675], [3.148, 1.277, 9.247], [5.432, 0.469, 15.754], [5.305, 6.587, 8.204], [8.897, 2.319, 12.311], [7.894, 6.068, 7.723], [6.065, 6.718, 12.38], [7.062, 10.428, 5.776], [6.504, 3.252, 9.825], [6.581, 5.103, 5.664], [7.075, 1.338, 7.974], [5.059, 8.904, 5.539], [7.426, 7.683, 5.703], [5.131, 8.405, 10.141], [3.116, 8.822, 12.208], [5.441, 2.99, 14.398], [7.342, 4.371, 10.708], [0.003, 4.905, 6.251], [1.467, 10.311, 7.001], [2.9, 5.617, 6.045], [6.392, 8.9, 7.844], [5.436, 4.038, 6.13], [1.018, 4.47, 14.951], [4.455, 6.558, 12.622], [6.621, 0.715, 10.354], [0.161, 3.307, 6.098], [8.515, 2.015, 5.925], [6.367, 8.306, 12.589], [1.253, 0.298, 12.256], [9.365, 1.8, 10.803], [3.064, 1.989, 14.335], [8.474, 6.382, 14.164], [6.107, 1.74, 9.241], [7.073, 1.446, 6.356], [10.377, 5.223, 7.85], [4.625, 1.343, 8.554], [3.629, 8.592, 6.21], [8.649, 4.911, 9.886], [6.535, 8.962, 6.205], [9.963, 1.967, 6.628], [4.356, 5.309, 8.469], [4.04, 3.183, 12.076], [9.2, 5.596, 5.53], [3.125, 3.894, 10.916], [3.187, 0.126, 10.421], [3.478, 7.646, 13.296], [9.473, 10.003, 9.301], [1.372, 5.433, 5.577], [4.016, 4.548, 5.458], [2.956, 5.472, 7.671], [5.168, 4.098, 7.745], [2.117, 0.875, 8.075], [10.166, 2.766, 13.243], [3.246, 7.139, 5.638], [9.157, 5.873, 8.703], [8.395, 7.901, 14.74], [4.27, 7.203, 23.542], [5.437, 1.615, 18.785], [0.772, 10.017, 23.497], [5.989, 3.969, 19.235], [2.583, 3.54, 17.571], [0.772, 3.397, 22.007], [4.272, 8.649, 22.02], [6.261, 9.075, 17.77], [6.024, 4.812, 21.525], [2.4, 4.804, 19.333], [4.242, 9.357, 19.817], [2.737, 0.992, 17.972], [4.271, 3.396, 22.009], [8.517, 5.302, 15.355], [7.918, 0.776, 19.348], [6.024, 10.062, 21.535], [0.771, 4.763, 23.482], [7.769, 10.017, 23.496], [7.774, 4.764, 23.482], [2.522, 4.811, 21.526], [8.97, 6.339, 18.438], [3.992, 8.403, 14.681], [1.016, 2.21, 17.887], [7.769, 1.959, 23.538], [6.058, 5.931, 19.102], [7.769, 7.204, 23.54], [6.556, 6.73, 16.468], [6.021, 6.059, 23.112], [6.117, 10.352, 19.364], [4.27, 1.957, 23.54], [0.772, 8.651, 22.022], [6.867, 1.37, 14.607], [6.279, 4.81, 15.579], [2.522, 2.282, 21.725], [9.522, 7.536, 21.73], [7.772, 8.65, 22.021], [9.52, 10.063, 21.54], [2.413, 9.985, 19.263], [6.021, 7.536, 21.729], [2.521, 10.063, 21.538], [9.521, 6.058, 23.112], [9.52, 0.816, 23.121], [2.521, 6.059, 23.112], [0.764, 8.79, 19.859], [7.175, 7.275, 18.335], [0.772, 1.959, 23.536], [9.612, 4.682, 19.363], [6.021, 0.812, 23.119], [7.741, 8.685, 19.899], [9.38, 10.061, 19.448], [0.404, 7.498, 16.078], [0.492, 0.738, 19.12], [0.919, 3.423, 19.776], [4.122, 3.814, 19.907], [5.218, 0.91, 12.978], [9.52, 2.284, 21.726], [4.276, 10.015, 23.494], [7.686, 2.911, 15.497], [4.272, 4.763, 23.482], [4.426, 5.345, 15.26], [2.397, 6.169, 17.781], [7.956, 10.326, 15.442], [2.076, 8.457, 15.666], [9.522, 4.811, 21.524], [6.02, 2.284, 21.726], [7.77, 3.398, 22.007], [2.522, 7.537, 21.73], [2.244, 8.891, 17.56], [9.547, 9.196, 15.712], [2.521, 0.814, 23.12], [10.03, 3.694, 17.666], [0.772, 7.203, 23.541], [5.734, 3.85, 17.256], [9.424, 9.026, 17.674], [4.4, 1.98, 16.93], [5.533, 9.891, 11.489], [0.385, 1.802, 15.994], [0.731, 5.93, 19.714], [7.946, 3.612, 12.014], [0.516, 7.37, 18.224], [0.881, 5.357, 13.111], [9.672, 3.558, 15.571], [7.878, 3.678, 19.863], [0.864, 9.839, 14.951], [2.686, 2.676, 9.896], [1.125, 1.35, 14.036], [9.548, 6.204, 13.0], [6.131, 8.817, 15.591], [1.852, 4.637, 11.522], [6.517, 5.712, 11.16], [2.629, 5.052, 16.052], [8.089, 1.149, 13.015]]}, "structure_after_r2SCAN": {"cell_angstrom": [10.5, 10.5, 29.0], "elements": "O Si Si O Si Si O O O O O O O O Si Si O Si O O Si O Si O O O O O O O O O Si Si Si Si O Si O O O O O O O O O Si Si Si O O Si O Si Si Si O O Si O Si O O O O O O O O Si O O O O Hf O Hf Hf O O Hf O O Hf O O O O O O O O O Hf O O O O Hf Hf O Hf Hf Hf O O Hf O Hf O O Hf Hf Hf O Hf O Hf Hf O Hf O O O O O O O O O O O O Hf O O Hf O O Hf Hf O O O O Ho In O O O In In In O O O In O Ho O O In O", "tags": "00111101010010011110101010000111100000111001111110000100010111100000100121211221211121122222111212121221122221222221121211111112212111122221121211111111111111111111", "positions_angstrom": [[3.792, 8.636, 7.845], [7.759, 6.128, 6.112], [9.198, 1.023, 9.36], [1.961, 6.82, 13.636], [0.046, 8.718, 9.123], [2.087, 9.735, 11.288], [2.529, 9.743, 5.916], [3.989, 4.879, 9.982], [0.84, 8.974, 7.72], [9.721, 7.337, 9.203], [9.82, 1.981, 8.248], [0.315, 0.647, 6.228], [1.098, 8.851, 10.332], [5.934, 2.507, 5.822], [5.158, 8.145, 8.587], [4.198, 2.124, 13.304], [6.686, 5.821, 13.54], [3.149, 1.257, 9.236], [5.27, 0.112, 15.596], [5.305, 6.587, 8.204], [8.696, 2.149, 12.254], [7.894, 6.068, 7.723], [5.96, 6.598, 12.269], [7.062, 10.428, 5.776], [6.505, 3.203, 9.794], [6.581, 5.103, 5.664], [7.075, 1.338, 7.974], [5.059, 8.904, 5.539], [7.426, 7.683, 5.703], [5.13, 8.344, 10.142], [3.076, 8.731, 12.116], [5.377, 2.763, 14.238], [7.346, 4.326, 10.664], [0.003, 4.905, 6.251], [1.467, 10.311, 7.001], [2.9, 5.617, 6.045], [6.392, 8.9, 7.844], [5.436, 4.038, 6.13], [0.828, 4.181, 14.801], [4.346, 6.415, 12.397], [6.562, 0.624, 10.313], [0.161, 3.307, 6.098], [8.515, 2.015, 5.925], [6.253, 8.172, 12.607], [1.23, 0.238, 12.152], [9.248, 1.71, 10.751], [2.935, 1.892, 14.317], [8.276, 6.062, 14.04], [6.092, 1.701, 9.246], [7.073, 1.446, 6.356], [10.377, 5.223, 7.85], [4.625, 1.343, 8.554], [3.629, 8.592, 6.21], [8.665, 4.865, 9.858], [6.535, 8.962, 6.205], [9.963, 1.967, 6.628], [4.356, 5.309, 8.469], [3.896, 3.105, 12.042], [9.2, 5.596, 5.53], [3.046, 3.861, 10.863], [3.182, 0.08, 10.373], [3.365, 7.462, 13.119], [9.444, 9.973, 9.222], [1.372, 5.433, 5.577], [4.016, 4.548, 5.458], [2.956, 5.472, 7.671], [5.168, 4.098, 7.745], [2.117, 0.875, 8.075], [9.95, 2.451, 13.241], [3.246, 7.139, 5.638], [9.157, 5.873, 8.703], [8.213, 7.548, 14.689], [4.053, 6.654, 23.33], [5.254, 1.153, 18.606], [0.555, 9.468, 23.285], [5.772, 3.521, 19.053], [2.382, 3.052, 17.385], [0.555, 2.848, 21.795], [4.055, 8.1, 21.808], [6.098, 8.659, 17.553], [5.807, 4.263, 21.314], [2.19, 4.313, 19.149], [4.041, 8.849, 19.601], [2.536, 0.521, 17.82], [4.054, 2.847, 21.798], [8.297, 4.896, 15.141], [7.716, 0.272, 19.179], [5.807, 9.513, 21.324], [0.554, 4.214, 23.27], [7.552, 9.467, 23.285], [7.557, 4.214, 23.27], [2.305, 4.262, 21.314], [8.764, 5.874, 18.209], [3.875, 8.109, 14.55], [0.815, 1.735, 17.754], [7.552, 1.41, 23.326], [5.872, 5.478, 18.903], [7.552, 6.654, 23.329], [6.34, 6.35, 16.276], [5.804, 5.51, 22.9], [5.914, 9.878, 19.17], [4.052, 1.408, 23.328], [0.555, 8.101, 21.811], [6.71, 1.066, 14.548], [6.055, 4.45, 15.44], [2.305, 1.733, 21.513], [9.305, 6.987, 21.519], [7.554, 8.101, 21.809], [9.303, 9.514, 21.329], [2.209, 9.492, 19.09], [5.804, 6.987, 21.517], [2.304, 9.514, 21.326], [9.304, 5.508, 22.9], [9.303, 0.266, 22.909], [2.304, 5.509, 22.9], [0.557, 8.269, 19.646], [6.976, 6.827, 18.133], [0.554, 1.41, 23.325], [9.383, 4.221, 19.164], [5.804, 0.262, 22.907], [7.535, 8.176, 19.691], [9.176, 9.563, 19.258], [0.253, 7.12, 15.833], [0.283, 0.238, 18.946], [0.708, 2.92, 19.584], [3.905, 3.299, 19.698], [4.948, 0.726, 12.883], [9.303, 1.735, 21.515], [4.058, 9.466, 23.282], [7.512, 2.527, 15.533], [4.055, 4.213, 23.271], [4.228, 5.048, 15.011], [2.214, 5.678, 17.608], [7.831, 9.986, 15.207], [1.94, 8.078, 15.487], [9.305, 4.262, 21.313], [5.802, 1.734, 21.514], [7.553, 2.849, 21.796], [2.305, 6.988, 21.518], [2.072, 8.408, 17.396], [9.426, 8.864, 15.531], [2.304, 0.264, 22.908], [9.866, 3.264, 17.487], [0.554, 6.654, 23.329], [5.396, 3.466, 17.071], [9.244, 8.593, 17.456], [4.178, 1.535, 16.824], [5.496, 9.809, 11.488], [0.176, 1.394, 15.856], [0.513, 5.436, 19.509], [7.877, 3.538, 11.981], [0.347, 6.87, 17.99], [0.716, 5.179, 13.018], [9.498, 3.198, 15.417], [7.663, 3.183, 19.64], [0.773, 9.501, 14.794], [2.648, 2.652, 9.833], [1.028, 1.092, 13.983], [9.367, 5.982, 12.877], [6.03, 8.454, 15.387], [1.743, 4.589, 11.406], [6.504, 5.678, 11.023], [2.517, 4.547, 15.884], [7.777, 0.99, 12.83]]}, "notes_on_the_results": {"known_limit": "Where our DFT code holds a lanthanide's 4f shell in the core, it uses pslibrary's PAW files with an added f projector. That projector was set by agreement with VASP, so a repeat in VASP isn't wholly independent. "}, "run_times": ["melt and quench of 2 cells with the learned potential PET-MAD, 64 runs (164 atoms): 1,989 to 6,169 s each on 4 vCPUs (AMD EPYC, Intel Xeon).", "r²SCAN relaxation in our DFT code, 128 runs (164 atoms): 141 to 1,187 s each on 16 vCPUs (AMD EPYC, Intel Xeon).", "HSE06 single point in our DFT code, 4 runs (164 atoms): 423 to 1,317 s each on 16 vCPUs (AMD EPYC, Intel Xeon)."]}